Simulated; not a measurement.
{"formula": "NbSe3", "space_group": "P2_1/m", "property": "relaxed structure and ground state", "method": {"name": "vdW-DF-cx", "program": "VASP 6.6.1", "in_general": "The crystal is relaxed with density functional theory in VASP, a plane-wave PAW code, using vdW-DF-cx, a nonlocal van der Waals functional, with spin. DFT starts from a learned potential's guess (PET-MAD or PET-OMat) where that lies near the starting structure, and from the starting structure too where the guess goes far. A few collinear magnetic orders are tried wherever a moment survives, and the relaxation keeps the starting symmetry unless such an order lowers it. All this is at 0 K, for perfectly ordered crystals, without zero-point energy, spin–orbit coupling or a Hubbard U. VASP gives the energies, forces and stresses, and our own optimiser moves the atoms and the cell, with the stress corrected for the finite cutoff."}, "values": {"volume_Å3_per_atom": 21.17, "density_g_per_cm3": 6.47, "formation_energy_eV_per_atom": -0.72, "band_gap_eV": 0.0, "magnetic_order": "none"}, "structure": {"cell": {"a": 9.986, "b": 3.463, "c": 15.461, "beta": 108.15}, "sites": [["Nb", "2e", 0.0381, 0.25, 0.3822], ["Nb", "2e", 0.33, 0.25, 0.0374], ["Nb", "2e", 0.3897, 0.25, 0.7078], ["Se", "2e", 0.1251, 0.25, 0.5677], ["Se", "2e", 0.4009, 0.25, 0.2236], ["Se", "2e", 0.462, 0.25, 0.9052], ["Se", "2e", 0.5759, 0.25, 0.4122], ["Se", "2e", 0.7491, 0.25, 0.584], ["Se", "2e", 0.7803, 0.25, 0.251], ["Se", "2e", 0.8315, 0.25, 0.0794], ["Se", "2e", 0.844, 0.25, 0.925], ["Se", "2e", 0.9342, 0.25, 0.7396]], "relaxed_in": "vdW-DF-cx", "starting_structure": "a measured one from the Crystallography Open Database", "before_relaxation": {"space_group": "P2_1/m", "cell": {"a": 10.009, "b": 3.48, "c": 15.497, "beta": 108.04}, "sites": [["Nb", "2e", 0.0347, 0.25, 0.3815], ["Nb", "2e", 0.3329, 0.25, 0.0387], ["Nb", "2e", 0.3897, 0.25, 0.7059], ["Se", "2e", 0.1244, 0.25, 0.5665], ["Se", "2e", 0.4029, 0.25, 0.2241], ["Se", "2e", 0.4613, 0.25, 0.9054], ["Se", "2e", 0.5775, 0.25, 0.4131], ["Se", "2e", 0.7533, 0.25, 0.5877], ["Se", "2e", 0.7785, 0.25, 0.2512], ["Se", "2e", 0.8312, 0.25, 0.0755], ["Se", "2e", 0.842, 0.25, 0.9246], ["Se", "2e", 0.9355, 0.25, 0.739]]}}, "measured": ["Measured at 145 K: a = 10.009 Å, b = 3.480 Å, c = 15.497 Å and β = 108.04° (Hodeau et al., Journal of Physics C Solid State Physics, 1978; COD 1009037). The relaxed volume is 1.0% smaller. In the measured cell, the relaxed fractional coordinates put every atom within 0.06 Å of its measured place."], "notes_on_the_results": {"notes": ["Relaxed NbSe₃: space group P2_1/m, 24 atoms in the primitive cell, 21.17 Å³ per atom, 6.47 g/cm³", "Neighbours: Nb1 and Nb2 have 8 Se at 2.63 to 2.76 Å. Nb3 has 8 Se at 2.64 to 2.91 Å. Se1 and Se3 have 4 Nb at 2.64 to 2.91 Å. Se2 and Se6 have 3 Nb at 2.64 to 2.74 Å and 1 Se at 2.85 to 2.90 Å. Se4 and Se5 have 2 Nb at 2.64 to 2.66 Å and 2 Se at 2.54 to 2.90 Å. Se7 has 2 Se at 2.43 and 2.85 Å and 2 Nb at 2.65 Å. Se8 and Se9 have 1 Se at 2.43 to 2.54 Å and 2 Nb at 2.63 to 2.64 Å. The shortest Nb–Nb distance is 3.46 Å.", "The strongest bonds, judged by their lengths, form layers, and the shortest contact between those is Se–Se at 3.26 Å.", "DFT ends in this structure both from the starting structure and from a learned potential's guess.", "Formation energy: −0.720 eV per atom, from bcc Nb (space group Im-3m) and trigonal Se (space group P3_121).", "Magnetism: no moments. No lower state came from starting with parallel spins.", "Band gap (vdW-DF-cx): none, so it is a metal. The density of states at the Fermi level, averaged over about 0.1 eV, is 0.18 per eV per atom."]}, "run_times": {"this_calculation": ["The learned potential PET-MAD, first guess at the structure, which DFT may not use (24 atoms): 16 s on 4 vCPUs (AMD EPYC).", "VASP, vdW-DF-cx single point, 4 runs (24 atoms, light settings): from 2.6 min (60 k-points) to 5.8 min (60 k-points, spin-polarised) on 32 vCPUs, summing to 15 min.", "The learned potential PET-OMat, finite-difference Hessian to precondition DFT's relaxation, 3 runs (24 atoms): 13 to 15 s each on 4 vCPUs (AMD EPYC), summing to 42 s.", "VASP, vdW-DF-cx relaxation, 3 runs (24 atoms): from 4.9 min (18 k-points, 4 steps) to 18 min (36 k-points, 9 steps) on 32 vCPUs, summing to 34 min.", "VASP, vdW-DF-cx single point with band energies (24 atoms, 84 k-points, bands at 88 k-points): 8.9 min on 32 vCPUs (Intel Xeon).", "Together these used 31 vCPU-hours."]}}